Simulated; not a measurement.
{"formula": "PdAu3Zn", "space_group": "P-1", "property": "orbital make-up of the electronic states", "method": {"name": "r²SCAN, with Löwdin's projections of the states", "program": "our DFT code", "known_error": "In our tests on 61 crystals, our DFT code and VASP agreed within 0.05 eV on a centre and 1 point on a share nine times in ten, but another choice of orbitals often changes a share by 10 to 60% of itself, and typically moves a centre by 0.1 eV, or by 0.3 for an early metal's d and 0.7 for a metal's p."}, "notes": ["Our DFT code projects the states on free atoms' orbitals, made orthogonal by Löwdin's method, and our own script averages over energy, so counts and shares are approximate.", "A shell's centre is the mean energy of the middle 80% of its filled states, over all its element's atoms, and its marks are the means around their 10% and 90% points. Its count includes its share of the bonds, so a formally empty shell has one too.", "In our tests against measurement (in arXiv:1505.05245 and arXiv:2007.11150), r²SCAN put the d states of Zn and Cd 1.6 to 3.2 eV too high.", "Energies are from the Fermi level, and states are counted down to −12 eV, or −17 for Zn 3d. A shell may have gaps between its marks, so its centre is a mean and needn't be a level. Weight in a distant band can pull a mark far out, and the centre too.", "Densities of states are of both spins, and are converged to about 5%, except beside narrow peaks and in dips. Those at the Fermi level are averaged over about 0.1 eV, so beside a steep edge they take in its tail.", "These states are calculated without spin–orbit coupling, which would split Au 5d."], "caution": "Some of these results are doubtful; see the notes after them.", "structure": {"cell": {"a": 4.923, "b": 4.933, "c": 7.446, "alpha": 81.87, "beta": 72.69, "gamma": 70.49}, "sites": [["Pd", "2i", 0.1257, 0.28, 0.1873], ["Au", "2i", 0.0464, 0.7591, 0.3958], ["Au", "2i", 0.272, 0.7715, 0.0009], ["Au", "2i", 0.4575, 0.7436, 0.605], ["Zn", "2i", 0.3448, 0.2528, 0.8015]], "relaxed_in": "r²SCAN", "starting_structure": "a calculated one from the Alexandria database"}, "values": {"filled_shells": {"Pd 4d": {"electrons_per_atom": 9.5, "centre_eV": -2.5, "lower_mark_eV": -5.2, "upper_mark_eV": -1.2}, "Au 5d": {"electrons_per_atom": 9.8, "centre_eV": -4.57, "lower_mark_eV": -6.4, "upper_mark_eV": -2.4}, "Zn 3d": {"electrons_per_atom": 10.0, "centre_eV": -7.61, "lower_mark_eV": -7.8, "upper_mark_eV": -6.6}}, "states_at_the_fermi_level_per_eV_per_atom": 0.3, "mean_states_per_eV_per_atom_in_ranges_from_the_fermi_level": {"−1.5 to 0 eV": 0.47, "−0.3 to 0 eV": 0.3, "0 to 0.3 eV": 0.31, "0 to 1.5 eV": 0.28}, "shares_at_the_fermi_level_percent": {"Pd 4d": 18, "Au 5d": 17, "the rest": 64}, "states_at_the_fermi_level_per_eV_per_atom_of_its_element": {"Pd 4d": 0.28, "Au 5d": 0.087, "Zn 3d": 0.006}}, "ground_state": {"method": "r²SCAN", "program": "our DFT code", "energy_above_hull_meV_per_atom": 54, "magnetic_order": "none"}, "notes_on_the_results": {"notes": ["Within 1.5 eV of the Fermi level the density of states, per eV and atom and averaged over about 0.1 eV, is highest (1.47) at the lower end of that range. Within 1.5 eV of the Fermi level it is lowest (0.25) at +1.00 eV.", "The rest of the states lies in shells that aren't named, such as most elements' outer s, or in no orbital, as between the atoms. At the Fermi level it is so large that the named shells are a poor description. Most metals' empty p shells aren't projected on, so their neighbours' counts and shares take in part of that weight."]}, "run_times": {"this_property": ["Our DFT code, r²SCAN single point with density of states (10 atoms, 320 k-points, 2,100-point k-mesh for the density of states): 85 s on 16 vCPUs (AMD EPYC)."]}}